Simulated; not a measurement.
{"formula": "Pb3O4", "space_group": "P4_2/mbc", "property": "an insulator's gap by self-consistent GW, with excitons in the screening", "method": {"name": "QSGW with the vertex, starting from the crystal as relaxed in r²SCAN", "program": "VASP 6.6.1; our DFT code", "as_run": ["QSGW with the vertex, by VASP on top of our DFT code's G₀W₀, on the structure that r²SCAN relaxed in our DFT code, without spin–orbit coupling or phonons. Starting from HSE06, the levels and orbitals are iterated in both G and the screening, first plainly and then with the attraction between electrons and holes in the screening."], "by_quantity": ["band gap, least direct gap: QSGW with the vertex"], "in_general": "Quasiparticle self-consistent GW, with a vertex that adds the attraction between electrons and holes to its screening, and so removes most of plain QSGW's excess. A like method missed measured gaps by 0.3 eV on average over 101 crystals (Großmann and colleagues, 2025). Spin–orbit coupling and phonons, which both narrow gaps, are left out. Our DFT code calculates the first step and VASP the further cycles. Our own scripts extrapolate the first step in plane waves and k-points, add the cycles' change, corrected for their coarse mesh, and interpolate onto denser bands.", "caveats": ["The vertex's step is from 2 k-points, with 132 filled bands and 37 empty ones. The numerical error is about ±0.27 eV, its largest part from the vertex's bands and cycles."]}, "notes": ["QSGW with the vertex, by VASP on top of our DFT code's G₀W₀, on the structure that r²SCAN relaxed in our DFT code, without spin–orbit coupling or phonons. Starting from HSE06, the levels and orbitals are iterated in both G and the screening, first plainly and then with the attraction between electrons and holes in the screening.", "The attraction between electrons and holes makes the electrons screen more strongly, and that is what narrows the gap."], "structure": {"cell": {"a": 8.902, "c": 6.631}, "sites": [["Pb", "4d", 0, 0.5, 0.25], ["Pb", "8h", 0.1453, 0.1641, 0], ["O", "8g", 0.3289, 0.8289, 0.25], ["O", "8h", 0.0945, 0.6342, 0]], "relaxed_in": "r²SCAN", "starting_structure": "a measured one from the Crystallography Open Database"}, "values": {"band_gap_by_QSGW_with_the_vertex_in_eV": 2.96, "least_direct_gap_by_QSGW_with_the_vertex_in_eV": 3.02}, "notes_on_the_results": {"notes": ["Band gap by QSGW with the vertex: 2.96 eV, indirect, from M to Γ. The least direct gap is 3.02 eV, at Γ.", "Between the two edge states HSE06 gives a gap of 2.09 eV, one step of GW from it gives 2.80, QSGW gives 3.22 and QSGW with the vertex gives 2.96.", "Spin–orbit coupling narrows r²SCAN's gap by 0.04 eV, which isn't included."], "on_the_method": {"uncertainty_of_the_calculation": {"band gap": "0.27 eV"}}}, "run_times": {"this_calculation": ["Our DFT code, G₀W₀@HSE06 quasiparticle energies with their ground state, 2 runs (28 atoms, 1,325 bands, 100 eV screening cutoff): 2.1 min (8 k-points) and 4.2 min (16 k-points) on 16 vCPUs (Intel Xeon).", "Our DFT code, G₀W₀@r²SCAN quasiparticle energies with their ground state, 2 runs (28 atoms, 2 k-points): 30 s (1,325 bands, 100 eV screening cutoff) and 75 s (1,464 bands, 105 eV screening cutoff) on 4 vCPUs (AMD EPYC).", "Our DFT code, G₀W₀@r²SCAN quasiparticle energies with their ground state (28 atoms, 2 k-points, 2,709 bands, 165 eV screening cutoff): 94 s on 16 vCPUs (Intel Xeon).", "Our DFT code, G₀W₀@r²SCAN quasiparticle energies with their ground state (28 atoms, 2 k-points, 5,182 bands, 260 eV screening cutoff): 4.1 min on 60 vCPUs (Intel Xeon).", "Our DFT code, r²SCAN single point with band energies (28 atoms, 16 k-points, bands at 2 k-points): 15 s on 4 vCPUs (Intel Xeon 6975P-C).", "Our DFT code, r²SCAN+SOC single point with band energies (28 atoms, 16 k-points, with a search for the band edges over many further k-points): 21 s on 16 vCPUs (AMD EPYC)."]}}